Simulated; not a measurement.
{"defect": "Ga in place of As (an antisite)", "place": "2.2 Å into the GaAs from interface 1, the (001) interface of GaAs under In₀.₅Ga₀.₅P", "stack": "In₀.₅Ga₀.₅P on GaAs(001)", "series": ["Ga on the As site of GaAs in a stack of In₀.₅Ga₀.₅P on GaAs(001), by its depth at interface 1, the (001) interface of GaAs under In₀.₅Ga₀.₅P"], "model": "The clean cell has 192 atoms and is 11.3 × 11.3 Å in the plane. It repeats 18 Å of GaAs and 16 Å of In₀.₅Ga₀.₅P, with no vacuum. The cell is a coherent (001) superlattice of 18 Å of GaAs and 16 Å of In₀.₅Ga₀.₅P, with GaAs's r²SCAN lattice constant in the plane (a = 5.668 Å). The In₀.₅Ga₀.₅P is compressed by 0.2%. An alloy is ordered, so that each site's four neighbours have their sublattice's mean composition, and its band edges differ somewhat from a random one's. Both interfaces have Ga–P bonds. It was built from the ideal lattices, and r²SCAN relaxed its atoms and its period.", "method": "Plane-wave PAW DFT in our DFT code, with waves that fade out about a cutoff of 510 eV and end at 561, the one k-point (¼, ¼, ¼) and 0.01 eV of Gaussian smearing. The meta-GGA r²SCAN and the screened hybrid HSE06 each relaxed all the atoms, at a fixed lattice. The learned potential PET-MAD, which knows no charge, relaxed 46 starts near this site and proposed 10 forms. Rough neutral single points, and then the relaxed states' orbitals, suggested which charges could be stable with the Fermi level between about -0.2 and 1.5 eV on HSE06's scale below. No charge past ±4 was tried, nor past ±2 in a cell that differs from the clean one only by an O atom or an added H. r²SCAN relaxed the likeliest forms, and some that were built by rule, with the charge +4, +3, +2, +1, 0, −1 or −2. In each charge that it held, it also relaxed any new form among the lowest two that another learned potential found from those forms and 32 or more distortions. That search had two rounds, whose starts and forms are counted together, repeats included. The second had more and other distortions, and handed up to twice as many forms to r²SCAN. HSE06 relaxed the lowest of them and further starts, with the charge +2, +1, 0, −1 or −2. Each charge's lowest state was then solved again, in every functional, with a free spin and a search for lower electronic states. A charge counts only if it stays at the defect. Its periodic images are removed by this study's own solution of Komsa and Pasquarello's model, with a Gaussian charge and a fitted dipole between layers of calculated permittivity, lined up at the far atoms. As a check, HSE06 relaxed each state again in a cell of twice the area, without that search. A layer's band edges are calculated apart, in the same functional on a k-mesh, and lined up by the potential at its inner atoms. They are the bulk material's, and lack a thin layer's confinement, though a monolayer's are those of the lone sheet. A crystal's have r²SCAN's shift from spin–orbit coupling, which nothing else has, and a glass's lie in the tails of its bands. No energy has vibrations or temperature.", "known_errors": "Against 10 measured levels of dangling bonds at Si and SiC under SiO₂, HSE06 was 0.58 eV off on average (28% of the gap). That failed our check, as it did no better between like cases than predicting no change. On Si its +1/0 levels were on average 0.31 eV too low (28%), and its 0/−1 levels 0.13 eV too high (12%). On SiC those of a C adatom over a second-layer C, which may not be the measured centre, were 2.01 eV too high (62%). Against 46 measured levels of main-group defects in bulk crystals, placed in the middle of such stacks' channels, HSE06 gave a value for 43, and was 0.13 eV off on average (7% of the gap). That missed our marks, but beat predicting no change between like cases. Against 24 measured levels of transition metals placed likewise, HSE06 was 0.18 eV off on average (13% of the gap). That passed our check. Against 7 measured valence offsets of heterojunctions, HSE06 was 0.12 eV off on average (23% of their size). That missed our marks, but beat predicting no change between like cases. HSE06's isotropic hyperfine couplings were a median of 22% from 9 measured ones. That missed our marks, but beat predicting no change between like cases. A 4×4 k-mesh moved r²SCAN's formation energies of seven defects by up to 0.03 eV (about 1%) in a stack on Si that is 12 Å wide, and a Si vacancy's by 0.18 eV (about 5%) in one of 11 Å. The search for forms had one round unless the method says two, and it can miss a lower one, above all in a glass. After one round, a harder search put some charge over 0.1 eV lower in r²SCAN in 18 of 70 random defects, by 0.55 eV on average (19% of those formation energies) and up to 1.3. After two, a third round did so in 8 of 50 others, by 0.47 eV on average (23% of those formation energies) and up to 1.0. A state with fewer than two unpaired electrons had our DFT code's light search for lower electronic states, and its standard one lowered none of 180 such states. In 139 defects, VASP's r²SCAN levels on the same structures differed by 0.02 eV on average (0.8% of the first layer's HSE06 gap).", "notes": ["A cell of twice the area moves HSE06's energy of charge +2 by +0.25 eV, +1 by +0.19 eV and 0 by +0.21 eV, so the values aren't converged to better than that.", "At a level outside the gap of GaAs, one of the two charges would in time give its carrier to those bands. It stays at the defect here, since this thin cell's gap is wider or its own atoms hold it."], "conventions": "Edges, levels and orbitals count from each functional's own valence edge of GaAs, where that layer comes nearest to the defect. A formation energy has the Fermi level there, and exchanges atoms with α-Ga and grey As. A solid element has its r²SCAN structure, with rVV10 for As, a dense k-mesh, and no spin unless it's Cr, Mn, Fe, Co or Ni. A hybrid's energy for a metal is a doubtful zero, as the program often warned there of an unstable state, and its search lowered Co and Ni by 0.1 to 0.3 eV an atom. Atoms keep their numbers in the clean stack. The near atoms' places count from the defect's centre, with z across the layers. Each is at its periodic image nearest that, so a bond may cross the cell's edge. An IAO charge is an atom's charge in our DFT code's intrinsic atomic orbitals. A distortion includes any shift of whole layers against each other, which so small a cell can exaggerate.", "the_site_in_the_clean_stack_in_HSE06": {"atoms": [{"atom": "As89", "bonds_angstrom": ["Ga 2.447", "Ga 2.452", "Ga 2.459", "Ga 2.461"], "bond_angles_degrees": [108.3, 109.0, 109.4, 109.5, 110.0, 110.7], "iao_charge": -0.08}]}, "band_edges_eV": {"HSE06": {"GaAs": {"valence": 0.0, "conduction": 1.25}, "In₀.₅Ga₀.₅P": {"valence": -0.35, "conduction": 1.4}}, "HISS": {"GaAs": {"valence": 0.0, "conduction": 1.62}, "In₀.₅Ga₀.₅P": {"valence": -0.38, "conduction": 1.76}}, "TASK": {"GaAs": {"valence": 0.0, "conduction": 1.56}, "In₀.₅Ga₀.₅P": {"valence": -0.33, "conduction": 1.79}}, "r²SCAN": {"GaAs": {"valence": 0.0, "conduction": 0.85}, "In₀.₅Ga₀.₅P": {"valence": -0.31, "conduction": 1.05}}, "G₀W₀ from HSE06, in the bulk crystal, on HSE06's scale, with no like correction to the defect's levels": {"known_error": "G₀W₀'s edges aren't shown to be better than the hybrids'. It has no vertex terms or vibrations, its gap of Si is 1.41 eV, or 26% over the 1.12 measured at room temperature, and a start from r²SCAN made seven crystals' gaps 6 to 15% narrower.", "GaAs": {"valence": -0.58, "conduction": 0.91}, "In₀.₅Ga₀.₅P": {"valence": -0.95, "conduction": 1.04}}}, "lowest held charges as the Fermi level rises through the gap of GaAs": {"HSE06": ["0", "−1", "−2"], "HISS": ["+1", "0", "−1", "−2"], "TASK": ["0", "−1", "−2"], "r²SCAN": ["0", "−1", "−2"]}, "charge_transition_levels": [{"charges": "+2/+1", "eV": {"HSE06": -0.26, "HISS": -0.22, "TASK": -0.44}, "against GaAs": {"under the valence edge": ["HSE06", "HISS", "TASK"]}, "in_HSE06": {"both_charges_can_be_the_lowest": true, "from the edges of GaAs, eV": {"over_valence": -0.26, "under_conduction": 1.5}, "from the edges of In₀.₅Ga₀.₅P, eV": {"over_valence": 0.1, "under_conduction": 1.66}, "at the fixed atoms of charge +2": {"vertical_level_eV": 0.02, "relaxation_energy_eV": 0.27}, "eV in a cell of twice the area": -0.32}}, {"charges": "+1/0", "eV": {"HSE06": -0.01, "HISS": 0.08, "TASK": -0.14, "r²SCAN": -0.15}, "against GaAs": {"under the valence edge": ["HSE06", "TASK", "r²SCAN"], "in the gap": ["HISS"]}, "in_HSE06": {"both_charges_can_be_the_lowest": true, "mass_weighted_distortion_angstrom_root_u": 2.7, "from the edges of GaAs, eV": {"over_valence": -0.01, "under_conduction": 1.26}, "from the edges of In₀.₅Ga₀.₅P, eV": {"over_valence": 0.34, "under_conduction": 1.42}, "at the fixed atoms of charge +1": {"vertical_level_eV": 0.22, "relaxation_energy_eV": 0.23}, "eV in a cell of twice the area": 0.01}}, {"charges": "0/−1", "eV": {"HSE06": 0.43, "HISS": 0.57, "TASK": 0.29, "r²SCAN": 0.2}, "against GaAs": {"in the gap": ["HSE06", "HISS", "TASK", "r²SCAN"]}, "in_HSE06": {"both_charges_can_be_the_lowest": true, "mass_weighted_distortion_angstrom_root_u": 3.7, "note": "The two charges differ in their bonds, so the distortion and any relaxation energy include that rebonding, which may have a barrier.", "from the edges of GaAs, eV": {"over_valence": 0.43, "under_conduction": 0.82}, "from the edges of In₀.₅Ga₀.₅P, eV": {"over_valence": 0.78, "under_conduction": 0.98}, "at the fixed atoms of charge 0": {"vertical_level_eV": 0.87, "relaxation_energy_eV": 0.44}, "at the fixed atoms of charge −1": {"vertical_level_eV": 0.21, "relaxation_energy_eV": 0.22}, "eV in a cell of twice the area": 0.35}}, {"charges": "−1/−2", "eV": {"HSE06": 0.78, "HISS": 0.92, "TASK": 0.71, "r²SCAN": 0.58}, "against GaAs": {"in the gap": ["HSE06", "HISS", "TASK", "r²SCAN"]}, "in_HSE06": {"both_charges_can_be_the_lowest": true, "mass_weighted_distortion_angstrom_root_u": 2.4, "from the edges of GaAs, eV": {"over_valence": 0.78, "under_conduction": 0.46}, "from the edges of In₀.₅Ga₀.₅P, eV": {"over_valence": 1.14, "under_conduction": 0.62}, "at the fixed atoms of charge −1": {"vertical_level_eV": 1.03, "relaxation_energy_eV": 0.24}, "at the fixed atoms of charge −2": {"vertical_level_eV": 0.57, "relaxation_energy_eV": 0.21}, "eV in a cell of twice the area": 0.66}}], "U = E(q+1) + E(q−1) − 2E(q), in eV, by q": {"+1": {"HSE06": 0.24, "HISS": 0.29, "TASK": 0.29}, "0": {"HSE06": 0.44, "HISS": 0.5, "TASK": 0.43, "r²SCAN": 0.35}, "−1": {"HSE06": 0.36, "HISS": 0.35, "TASK": 0.42, "r²SCAN": 0.38}}, "charge_states": [{"charge": "+2", "formation_energy_eV": {"HSE06": 2.87, "HISS": 2.94}, "in_HSE06": {"net_spin_moment_mu_B": 0, "atoms": [{"atom": "Ga193", "bonds_angstrom": {"Ga86": 2.413, "Ga81": 2.473}, "bond_angles_degrees": [127.1], "iao_charge": 0.1}], "new_bonds_angstrom": {"Ga81–Ga193": 2.47, "Ga86–Ga193": 2.41}, "largest_move_of_a_host_atom_angstrom": {"within 5 Å": 0.35, "beyond": 0.07}, "localised_orbitals": [{"eV": 0.03, "spin": "both", "filling": 0.0, "share_on_the_near_atoms": 0.7, "largest_shares": {"Ga193": 0.23, "Ga101": 0.08, "Ga98": 0.08, "Ga81": 0.06}}, {"eV": 0.4, "spin": "both", "filling": 0.0, "share_on_the_near_atoms": 0.76, "largest_shares": {"Ga193": 0.25, "Ga98": 0.12, "Ga101": 0.12, "As96": 0.06}}], "included_correction_for_periodic_images_eV": 0.11, "near_atoms_angstrom": {"Ga193": [-0.09, 0.18, -0.14], "Ga81": [-1.66, -1.39, -1.21], "Ga86": [1.43, 1.7, -1.25], "Ga101": [1.46, -1.5, 1.79], "Ga98": [-1.77, 1.73, 1.75], "As73": [-0.13, -2.67, -2.67], "As93": [2.71, -2.67, 0.09], "As77": [2.72, 0.18, -2.71], "P109": [2.62, 0.24, 2.86], "As79": [-2.94, 0.14, -2.67], "As74": [-0.09, 2.99, -2.71], "P105": [-0.12, -2.81, 2.91], "P106": [-0.05, 2.86, 2.86], "As95": [-3.03, -2.75, 0.19], "As94": [2.8, 3.08, 0.17], "As96": [-2.96, 3.0, 0.09], "P111": [-3.05, 0.17, 2.91]}}, "change of HSE06's formation energy in a cell of twice the area, eV": 0.25}, {"charge": "+1", "formation_energy_eV": {"HSE06": 2.62, "HISS": 2.72, "r²SCAN": 2.55}, "in_HSE06": {"net_spin_moment_mu_B": 1, "atoms": [{"atom": "Ga193", "bonds_angstrom": {"Ga86": 2.403, "Ga81": 2.461, "Ga101": 2.562}, "bond_angles_degrees": [111.8, 116.1, 119.9], "iao_charge": -0.02}], "new_bonds_angstrom": {"Ga81–Ga193": 2.46, "Ga86–Ga193": 2.4, "Ga101–Ga193": 2.56}, "largest_move_of_a_host_atom_angstrom": {"within 5 Å": 0.35, "beyond": 0.06}, "hirshfeld_spins": {"Ga193": 0.23, "Ga101": 0.16, "Ga81": 0.09, "P109": 0.06}, "hyperfine_couplings_MHz": [{"atom": "Ga101", "isotope": "Ga-69", "isotropic": 243.4, "principal_values": [188.8, 190.3, 351.0]}, {"atom": "Ga81", "isotope": "Ga-69", "isotropic": 135.5, "principal_values": [102.7, 105.9, 197.8]}, {"atom": "Ga193", "isotope": "Ga-69", "isotropic": -97.0, "principal_values": [-190.4, -171.6, 70.9]}, {"atom": "P109", "isotope": "P-31", "isotropic": 65.5, "principal_values": [39.6, 42.1, 114.8]}], "localised_orbitals": [{"eV": 0.2, "spin": "down", "filling": 0.0, "share_on_the_near_atoms": 0.71, "largest_shares": {"Ga193": 0.21, "Ga101": 0.14, "Ga81": 0.09, "P109": 0.06}}, {"eV": 0.62, "spin": "up", "filling": 0.0, "share_on_the_near_atoms": 0.75, "largest_shares": {"Ga193": 0.23, "Ga98": 0.21, "As96": 0.05, "P106": 0.05}}, {"eV": 0.7, "spin": "down", "filling": 0.0, "share_on_the_near_atoms": 0.75, "largest_shares": {"Ga193": 0.23, "Ga98": 0.21, "As96": 0.05, "As93": 0.05}}], "included_correction_for_periodic_images_eV": 0.03, "near_atoms_angstrom": {"Ga193": [0.04, 0.03, -0.05], "Ga81": [-1.64, -1.32, -1.24], "Ga86": [1.34, 1.66, -1.24], "Ga101": [1.3, -1.35, 1.71], "Ga98": [-1.76, 1.74, 1.76], "As73": [-0.14, -2.67, -2.67], "As93": [2.69, -2.66, 0.13], "As77": [2.71, 0.19, -2.7], "P109": [2.65, 0.22, 2.9], "As79": [-2.97, 0.15, -2.69], "As74": [-0.1, 3.0, -2.72], "P106": [-0.04, 2.87, 2.87], "As95": [-3.0, -2.72, 0.17], "P105": [-0.1, -2.83, 2.93], "As94": [2.77, 3.05, 0.15], "As96": [-2.96, 2.99, 0.09], "P111": [-3.04, 0.17, 2.91]}}, "change of HSE06's formation energy in a cell of twice the area, eV": 0.19}, {"charge": "0", "formation_energy_eV": {"HSE06": 2.6, "HISS": 2.8, "r²SCAN": 2.4}, "in_HSE06": {"net_spin_moment_mu_B": 0, "atoms": [{"atom": "Ga193", "bonds_angstrom": {"Ga81": 2.39, "Ga86": 2.394, "Ga101": 2.426}, "bond_angles_degrees": [115.1, 115.9, 117.3], "iao_charge": -0.13}], "new_bonds_angstrom": {"Ga81–Ga193": 2.39, "Ga86–Ga193": 2.39, "Ga101–Ga193": 2.43}, "largest_move_of_a_host_atom_angstrom": {"within 5 Å": 0.3, "beyond": 0.06}, "localised_orbitals": [{"eV": 0.87, "spin": "both", "filling": 0.0, "share_on_the_near_atoms": 0.75, "largest_shares": {"Ga98": 0.22, "Ga193": 0.21, "As96": 0.06, "As93": 0.05}}], "included_correction_for_periodic_images_eV": -0.01, "near_atoms_angstrom": {"Ga193": [0.0, 0.0, 0.0], "Ga81": [-1.61, -1.22, -1.28], "Ga86": [1.27, 1.61, -1.24], "Ga101": [1.21, -1.21, 1.72], "Ga98": [-1.7, 1.71, 1.76], "As93": [2.66, -2.62, 0.18], "As73": [-0.16, -2.68, -2.69], "As77": [2.7, 0.18, -2.7], "P109": [2.7, 0.22, 2.94], "As95": [-2.97, -2.69, 0.13], "As74": [-0.11, 3.0, -2.73], "As79": [-3.01, 0.14, -2.74], "P106": [-0.02, 2.88, 2.89], "P105": [-0.07, -2.83, 2.94], "As94": [2.75, 3.02, 0.13], "As96": [-2.93, 2.97, 0.09], "P111": [-3.03, 0.17, 2.91]}}, "change of HSE06's formation energy in a cell of twice the area, eV": 0.21}, {"charge": "−1", "formation_energy_eV": {"HSE06": 3.03, "HISS": 3.37, "r²SCAN": 2.6}, "in_HSE06": {"net_spin_moment_mu_B": 1, "atoms": [{"atom": "Ga193", "bonds_angstrom": {"Ga81": 2.376, "Ga86": 2.389, "Ga101": 2.457, "Ga98": 2.498}, "bond_angles_degrees": [102.6, 108.4, 110.1, 110.9, 111.6, 112.8], "iao_charge": -0.28}], "new_bonds_angstrom": {"Ga81–Ga193": 2.38, "Ga86–Ga193": 2.39, "Ga98–Ga193": 2.5, "Ga101–Ga193": 2.46}, "largest_move_of_a_host_atom_angstrom": {"within 5 Å": 0.11, "beyond": 0.04}, "hirshfeld_spins": {"Ga193": 0.22, "Ga98": 0.17, "Ga101": 0.11, "As96": 0.08}, "hyperfine_couplings_MHz": [{"atom": "Ga98", "isotope": "Ga-69", "isotropic": 480.4, "principal_values": [423.0, 426.2, 592.1]}, {"atom": "Ga101", "isotope": "Ga-69", "isotropic": 324.5, "principal_values": [286.9, 290.5, 396.2]}, {"atom": "As93", "isotope": "As-75", "isotropic": 68.3, "principal_values": [35.6, 37.5, 131.9]}, {"atom": "Ga193", "isotope": "Ga-69", "isotropic": -47.5, "principal_values": [-127.2, -125.5, 110.1]}], "localised_orbitals": [{"eV": 0.12, "spin": "down", "filling": 1.0, "share_on_the_near_atoms": 0.67, "largest_shares": {"Ga193": 0.17, "Ga81": 0.09, "Ga101": 0.08, "Ga98": 0.05}}, {"eV": 0.23, "spin": "up", "filling": 1.0, "share_on_the_near_atoms": 0.64, "largest_shares": {"Ga193": 0.14, "Ga98": 0.1, "Ga101": 0.08, "As93": 0.07}}, {"eV": 0.98, "spin": "down", "filling": 0.0, "share_on_the_near_atoms": 0.75, "largest_shares": {"Ga193": 0.2, "Ga98": 0.16, "Ga101": 0.1, "As96": 0.07}}], "included_correction_for_periodic_images_eV": 0.02, "near_atoms_angstrom": {"Ga193": [-0.13, 0.1, 0.09], "Ga86": [1.26, 1.54, -1.22], "Ga81": [-1.53, -1.24, -1.28], "Ga101": [1.22, -1.22, 1.66], "Ga98": [-1.51, 1.51, 1.62], "As93": [2.68, -2.64, 0.17], "As77": [2.71, 0.17, -2.7], "As73": [-0.15, -2.72, -2.71], "P109": [2.68, 0.23, 2.92], "As95": [-2.96, -2.68, 0.12], "As74": [-0.1, 2.98, -2.71], "As79": [-2.99, 0.13, -2.71], "P105": [-0.08, -2.81, 2.92], "As94": [2.73, 3.01, 0.13], "P106": [-0.06, 2.91, 2.91], "As96": [-2.92, 2.96, 0.15], "P111": [-3.04, 0.21, 2.91]}}, "change of HSE06's formation energy in a cell of twice the area, eV": 0.13}, {"charge": "−2", "formation_energy_eV": {"HSE06": 3.81, "HISS": 4.3, "r²SCAN": 3.18}, "in_HSE06": {"net_spin_moment_mu_B": 0, "atoms": [{"atom": "Ga193", "bonds_angstrom": {"Ga81": 2.366, "Ga98": 2.368, "Ga101": 2.372, "Ga86": 2.384}, "bond_angles_degrees": [107.9, 108.1, 108.6, 110.4, 110.6, 111.1], "iao_charge": -0.4}], "new_bonds_angstrom": {"Ga81–Ga193": 2.37, "Ga86–Ga193": 2.38, "Ga98–Ga193": 2.37, "Ga101–Ga193": 2.37}, "largest_move_of_a_host_atom_angstrom": {"within 5 Å": 0.11, "beyond": 0.04}, "localised_orbitals": [{"eV": 0.25, "spin": "both", "filling": 1.0, "share_on_the_near_atoms": 0.68, "largest_shares": {"Ga193": 0.18, "Ga86": 0.16, "Ga81": 0.08, "As94": 0.05}}, {"eV": 0.39, "spin": "both", "filling": 1.0, "share_on_the_near_atoms": 0.7, "largest_shares": {"Ga193": 0.18, "Ga81": 0.11, "Ga101": 0.07, "Ga98": 0.05}}, {"eV": 0.62, "spin": "both", "filling": 1.0, "share_on_the_near_atoms": 0.7, "largest_shares": {"Ga193": 0.17, "Ga98": 0.12, "Ga101": 0.1, "As96": 0.07}}], "included_correction_for_periodic_images_eV": 0.12, "near_atoms_angstrom": {"Ga193": [-0.15, 0.1, 0.18], "Ga86": [1.23, 1.49, -1.18], "Ga81": [-1.49, -1.23, -1.25], "Ga101": [1.24, -1.25, 1.55], "Ga98": [-1.52, 1.51, 1.51], "As77": [2.71, 0.17, -2.69], "As93": [2.73, -2.69, 0.17], "As73": [-0.14, -2.72, -2.7], "P109": [2.67, 0.21, 2.9], "As95": [-2.95, -2.67, 0.13], "As74": [-0.1, 2.97, -2.68], "As79": [-2.99, 0.13, -2.69], "P105": [-0.06, -2.81, 2.91], "As94": [2.72, 3.0, 0.13], "P106": [-0.09, 2.91, 2.9], "P111": [-3.05, 0.25, 2.9], "As96": [-2.97, 3.01, 0.17]}}, "change of HSE06's formation energy in a cell of twice the area, eV": 0.0}], "to_add_to_HSE06's_formation_energies_eV": {"with Ga from GaAs that is in equilibrium with the element As": 0.93, "with As from GaAs that is in equilibrium with the element Ga": -0.93}, "charges_tried_and_not_held": {"r²SCAN": {"+4": "a hole lay in the stack's own filled states, wholly or in part", "+3": "a hole lay in the stack's own filled states, wholly or in part", "+2": "a hole lay in the stack's own filled states, wholly or in part"}}, "agreement_of_the_functionals": {"formation_energies_of_one_sign": "5 of 5"}, "run_times": ["r²SCAN relaxation in our DFT code (192 atoms): 93 s on 16 vCPUs (AMD EPYC).", "search of the defect's forms with the learned potential PET-MAD, 2 runs (192 atoms): 114 to 148 s each on 16 vCPUs (AMD EPYC).", "r²SCAN single point with a search for lower states in our DFT code (192 atoms): 129 s on 32 vCPUs (AMD EPYC).", "r²SCAN rough single points on the proposed forms in our DFT code, 2 runs (192 atoms): 69 to 441 s each on 16 vCPUs (AMD EPYC 9755, Intel Xeon Platinum 8259CL).", "r²SCAN relaxation in our DFT code, 33 runs (192 atoms): 12 to 32 s each on one H100.", "relaxations with a learned potential, and not DFT, 8 runs (192 atoms): 4 to 8 s each on one shared H100.", "r²SCAN single point with a search for lower states in our DFT code, 4 runs (192 atoms): 15 to 23 s each on one H100.", "HSE06 relaxation in our DFT code (192 atoms): 200 s on 32 vCPUs (AMD EPYC).", "HSE06 single point with a search for lower states in our DFT code (192 atoms): 57 s on one H200.", "HSE06 relaxation in our DFT code, 11 runs (192 to 384 atoms): 18 to 207 s each on one H100.", "HSE06 single point with a search for lower states in our DFT code, 11 runs (192 atoms): 48 to 384 s each on one H100.", "HISS single point with a search for lower states in our DFT code, 5 runs (192 atoms): 64 to 78 s each on one H100.", "HISS single point with a search for lower states in our DFT code (192 atoms): 77 s on one H200.", "TASK single point with a search for lower states in our DFT code, 5 runs (192 atoms): 16 to 20 s each on one H100.", "TASK single point with a search for lower states in our DFT code (192 atoms): 100 s on 32 vCPUs (AMD EPYC)."]}